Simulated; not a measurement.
{"formula": "MgZn3Se4", "space_group": "I-42m", "property": "surface energy and band edges", "of": {"face": "(1 0 2)", "termination": "MgZn3Se4, with MgZn3Se4 at 2.03 Å beneath it as cut"}, "method": {"name": "r²SCAN on a slab, with HSE06 for the band edges that are marked so", "program": "dft", "known_error": "In our tests on ten faces, ionisation energies were on average 0.4 eV off in HSE06 and 0.8 in r²SCAN, and up to 1.1 and 1.7 too low (MgO), and seven faces' affinities 0.3 and 0.4 eV off on average, and up to 0.9 and 1.2; the surface energy is untested."}, "notes": ["The cut breaks 6.4 Zn–Se (2.45 to 2.46 Å) and 2.1 Mg–Se (2.56 Å) bonds per nm², for the two new faces together.", "The slab is bare and stoichiometric. A learned potential (PET-OMat) chose its cut and starting positions, from which r²SCAN relaxed it, with its middle held. A reconstruction may have been missed.", "The remaining notes are on the crystal's structure and ground state.", "The gap in r²SCAN is typically 20 to 30% too narrow, by our tests."], "structure": {"cell": {"a": 5.739, "c": 11.464}, "sites": [["Mg", "2a", 0, 0, 0], ["Zn", "2b", 0, 0, 0.5], ["Zn", "4d", 0, 0.5, 0.25], ["Se", "8i", 0.2422, 0.2422, 0.3718]], "relaxed_in": "r²SCAN", "starting_structure": "a calculated one from the Alexandria database", "slab": {"atoms": 72, "thickness_A": 18.3, "surface_cell": {"a": 5.74, "b": 16.22, "gamma": 90.0}}}, "values": {"surface_energy_J_per_m2": 0.45, "ionisation_energy_eV": 6.12, "electron_affinity_eV": 3.93, "ionisation_energy_hse06_eV": 6.47, "electron_affinity_hse06_eV": 3.78, "gap_at_face_eV": 2.18, "tensile_surface_stress_averaged_over_directions_N_per_m": 0.3, "outer_atoms_move_out_from_slab_middle_A": {"Se": 0.15, "Zn": -0.5, "Mg": -0.42}}, "ground_state": {"method": "r²SCAN", "program": "dft", "energy_above_hull_meV_per_atom": 11, "magnetic_order": "none"}, "run_times": {"this_property": ["The learned potential PET-OMat, first guess at the structure, which DFT may not use (8 atoms): 7 s on 4 vCPUs (Intel Xeon).", "The learned potential PET-OMat, screening and relaxations of candidate slabs, 3 runs (at most 128 atoms): from 31 s (1 face) to 3.0 min (13 faces) on 16 vCPUs, summing to 4.1 min.", "r²SCAN relaxation in a fixed cell (48 atoms, 3 k-points, cell with vacuum, 4 steps): 4 s on one H100 GPU.", "r²SCAN relaxation in a fixed cell, 5 runs (cell with vacuum): from 9 s (24 atoms, 9 k-points, 3 steps) to 57 s (72 atoms, 3 k-points, 5 steps) on 16 vCPUs, summing to 2.8 min.", "r²SCAN single point, 4 runs (cell with vacuum): from 20 s (40 atoms, 9 k-points) to 80 s (48 atoms, 8 k-points) on 16 vCPUs (AMD EPYC), summing to 3.4 min.", "r²SCAN single point, 9 runs: from 5 s (8 atoms, 54 k-points) to 74 s (48 atoms, 3 k-points, cell with vacuum) on 4 vCPUs, summing to 4.9 min.", "r²SCAN single point with band energies, 3 runs (cell with vacuum): from 39 s (32 atoms, 16 k-points, bands at 28 k-points) to 3.3 min (72 atoms, 8 k-points, bands at 18 k-points) on 16 vCPUs (AMD EPYC), summing to 4.6 min.", "r²SCAN single point with band energies (8 atoms, 75 k-points, bands at 1 k-point): 7 s on 4 vCPUs (AMD EPYC).", "HSE06 single point with band energies (8 atoms, 75 k-points, bands at 1 k-point): 21 s on 16 vCPUs (AMD EPYC).", "HSE06 single point, 3 runs (cell with vacuum): from 3.8 min (24 atoms, 9 k-points) to 2.0 h (48 atoms, 3 k-points) on 16 vCPUs (AMD EPYC), summing to 2.1 h.", "Together these used 38 vCPU-hours and 4 s of an H100.", "These runs were for 3 cuts of its faces together."]}}